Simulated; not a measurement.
{"series": "On surfaces of Al₂O₃ that end in a halide, BBr₃ hands one Br to a metal atom, and leaves with one of the surface's halogen atoms", "what_changes": "the face or the site", "about": "These values are gathered from the members' own records, and the series may have further members that aren't given here. A pair of members is compared in the methods that have both. The methods disagree on it if two put it in opposite orders, each by more than any stated margin, and it's otherwise too close to tell if one is within that margin. Signs are counted likewise. A percentage is null where the mean size is within the margin. Agreement between methods doesn't show that they're right.", "quantities": [{"quantity": "the largest rise on the whole way from the reactants to the products, any desorption included, in eV", "methods_and_checks": ["A model of a step in thermal atomic layer etching. Materials and reagents are varied systematically, so this pair needn't be a known or workable etch. A star marks what is bound to the surface. Each gas is the one written molecule, though some would condense or form dimers, as those of Al and Ga do strongly. Plane-wave PAW DFT on slabs in the DFT code, with no zero-point terms. A learned potential proposed the structures, r²SCAN+rVV10 converged them, and any other method is a single point on those. This sort missed our check against the temperatures at which chlorosilanes begin to exchange Cl for F on fluoride powders, which tests only an order. Over 14 cases, the path's highest point over the free reagent in r²SCAN+rVV10 put 16 of 22 like pairs (73%) in the measured order, where the mark was 75% and chance gives 50%. No other reagent or sort of surface was tested. Si(CH₃)₄, which doesn't react, lay above SiCl₄ on 5 of the 5 fluorides that have both values, where the mark was 5 of 6. No single step's measured barrier was found. RPBE has no dispersion term, so can put a state that dispersion binds, as it does a large adsorbed molecule, far too high. The methods' agreement is therefore also counted without it. A search with twice the effort and another seed led DFT to a highest saddle or a product over 0.1 eV lower in 8 of 28 repeated cases (by up to 1.19 eV), and to another sort of outcome in 3. On bare oxides alone, it found a lower one in 4 of 7. "]}, {"quantity": "the adsorption energy, in eV", "methods_and_checks": ["A model of a step in thermal atomic layer etching. Materials and reagents are varied systematically, so this pair needn't be a known or workable etch. A star marks what is bound to the surface. Each gas is the one written molecule, though some would condense or form dimers, as those of Al and Ga do strongly. Plane-wave PAW DFT on slabs in the DFT code, with no zero-point terms. A learned potential proposed the structures, r²SCAN+rVV10 converged them, and any other method is a single point on those. This sort missed our check against the temperatures at which chlorosilanes begin to exchange Cl for F on fluoride powders, which tests only an order. Over 14 cases, the path's highest point over the free reagent in r²SCAN+rVV10 put 16 of 22 like pairs (73%) in the measured order, where the mark was 75% and chance gives 50%. No other reagent or sort of surface was tested. Si(CH₃)₄, which doesn't react, lay above SiCl₄ on 5 of the 5 fluorides that have both values, where the mark was 5 of 6. No single step's measured barrier was found. RPBE has no dispersion term, so can put a state that dispersion binds, as it does a large adsorbed molecule, far too high. The methods' agreement is therefore also counted without it. A search with twice the effort and another seed led DFT to a highest saddle or a product over 0.1 eV lower in 8 of 28 repeated cases (by up to 1.19 eV), and to another sort of outcome in 3. On bare oxides alone, it found a lower one in 4 of 7. "], "members": [{"member": "amorphous Al₂O₃ with 7.2 F per nm²", "note": "F* + BBr₃ → Br* + BFBr₂. The gas is bound as an adduct, by its B to the surface's F. A ligand has all but passed to the surface. It's on the prepared surface, which can rebuild to a lower form. Its own record lists a doubt.", "r²SCAN+rVV10": -0.7, "HSE06-D3(BJ)": -0.84, "rev-vdW-DF2": -0.59, "RPBE": 0.12, "ωB97M-V": -0.72}, {"member": "fluorinated α-Al₂O₃(0001), with 10.2 F per nm²", "note": "F* + BBr₃ → Br* + BFBr₂. The gas is bound as an adduct, by its B to the surface's F. It's on the prepared surface, which can rebuild to a lower form. Its own record lists a doubt.", "r²SCAN+rVV10": -0.57, "HSE06-D3(BJ)": -0.65, "rev-vdW-DF2": -0.36, "RPBE": 0.6, "ωB97M-V": -0.61}, {"member": "fluorinated α-Al₂O₃(0001), with 15.3 F per nm²", "note": "F* + BBr₃ → Br* + BFBr₂. Its own record lists a doubt.", "r²SCAN+rVV10": -0.33, "HSE06-D3(BJ)": -0.48, "rev-vdW-DF2": -0.29, "RPBE": 0.19, "ωB97M-V": -0.37}], "agreement": {"margin": 0.03, "all methods but RPBE": {"on_each_member's_sign": {"agree": 3, "disagree": 0}, "on_each_pair's_order": {"agree": 3, "disagree": 0}}, "all methods": {"on_each_member's_sign": {"agree": 0, "disagree": 3}, "on_each_pair's_order": {"agree": 2, "disagree": 1}}, "HSE06-D3(BJ) against r²SCAN+rVV10": {"on_each_member's_sign": {"agree": 3, "disagree": 0}, "on_each_pair's_order": {"agree": 3, "disagree": 0}, "mean_difference": -0.123, "mean_absolute_difference_as_percent_of_the_mean_size": 23.1, "mean_absolute_difference_in_changes_between_members_as_percent_of_their_mean_size": 18.9}, "rev-vdW-DF2 against r²SCAN+rVV10": {"on_each_member's_sign": {"agree": 3, "disagree": 0}, "on_each_pair's_order": {"agree": 3, "disagree": 0}, "mean_difference": 0.12, "mean_absolute_difference_as_percent_of_the_mean_size": 22.5, "mean_absolute_difference_in_changes_between_members_as_percent_of_their_mean_size": 45.9}, "ωB97M-V against r²SCAN+rVV10": {"on_each_member's_sign": {"agree": 3, "disagree": 0}, "on_each_pair's_order": {"agree": 3, "disagree": 0}, "mean_difference": -0.0333, "mean_absolute_difference_as_percent_of_the_mean_size": 6.3, "mean_absolute_difference_in_changes_between_members_as_percent_of_their_mean_size": 5.4}, "RPBE against r²SCAN+rVV10": {"on_each_member's_sign": {"agree": 0, "disagree": 3}, "on_each_pair's_order": {"agree": 2, "disagree": 1}, "mean_difference": 0.837, "mean_absolute_difference_as_percent_of_the_mean_size": 156.9, "mean_absolute_difference_in_changes_between_members_as_percent_of_their_mean_size": 175.7}}}, {"quantity": "the reaction energy, in eV", "methods_and_checks": ["A model of a step in thermal atomic layer etching. Materials and reagents are varied systematically, so this pair needn't be a known or workable etch. A star marks what is bound to the surface. Each gas is the one written molecule, though some would condense or form dimers, as those of Al and Ga do strongly. Plane-wave PAW DFT on slabs in the DFT code, with no zero-point terms. A learned potential proposed the structures, r²SCAN+rVV10 converged them, and any other method is a single point on those. This sort missed our check against the temperatures at which chlorosilanes begin to exchange Cl for F on fluoride powders, which tests only an order. Over 14 cases, the path's highest point over the free reagent in r²SCAN+rVV10 put 16 of 22 like pairs (73%) in the measured order, where the mark was 75% and chance gives 50%. No other reagent or sort of surface was tested. Si(CH₃)₄, which doesn't react, lay above SiCl₄ on 5 of the 5 fluorides that have both values, where the mark was 5 of 6. No single step's measured barrier was found. RPBE has no dispersion term, so can put a state that dispersion binds, as it does a large adsorbed molecule, far too high. The methods' agreement is therefore also counted without it. A search with twice the effort and another seed led DFT to a highest saddle or a product over 0.1 eV lower in 8 of 28 repeated cases (by up to 1.19 eV), and to another sort of outcome in 3. On bare oxides alone, it found a lower one in 4 of 7. "], "members": [{"member": "amorphous Al₂O₃ with 7.2 F per nm²", "note": "F* + BBr₃ → Br* + BFBr₂. It's on the prepared surface, which can rebuild to a lower form. Its own record lists a doubt.", "r²SCAN+rVV10": -0.44, "HSE06-D3(BJ)": -0.51, "rev-vdW-DF2": -0.38, "RPBE": -0.3, "ωB97M-V": -0.5}, {"member": "fluorinated α-Al₂O₃(0001), with 10.2 F per nm²", "note": "F* + BBr₃ → Br* + BFBr₂. It's on the prepared surface, which can rebuild to a lower form. Its own record lists a doubt.", "r²SCAN+rVV10": -0.49, "HSE06-D3(BJ)": -0.58, "rev-vdW-DF2": -0.44, "RPBE": -0.35, "ωB97M-V": -0.55}, {"member": "fluorinated α-Al₂O₃(0001), with 15.3 F per nm²", "note": "F* + BBr₃ → Br* + BFBr₂. The surface after is in the lowest form that was found with the ligand on that atom, and not the path's own. Its own record lists a doubt.", "r²SCAN+rVV10": 0.75, "rev-vdW-DF2": 0.76, "RPBE": 1.0, "HSE06-D3(BJ)": 0.56, "ωB97M-V": 0.62}], "agreement": {"margin": 0.03, "all methods but RPBE": {"on_each_member's_sign": {"agree": 3, "disagree": 0}, "on_each_pair's_order": {"agree": 3, "disagree": 0}}, "all methods": {"on_each_member's_sign": {"agree": 3, "disagree": 0}, "on_each_pair's_order": {"agree": 3, "disagree": 0}}, "HSE06-D3(BJ) against r²SCAN+rVV10": {"on_each_member's_sign": {"agree": 3, "disagree": 0}, "on_each_pair's_order": {"agree": 3, "disagree": 0}, "mean_difference": -0.117, "mean_absolute_difference_as_percent_of_the_mean_size": 20.8, "mean_absolute_difference_in_changes_between_members_as_percent_of_their_mean_size": 9.7}, "rev-vdW-DF2 against r²SCAN+rVV10": {"on_each_member's_sign": {"agree": 3, "disagree": 0}, "on_each_pair's_order": {"agree": 3, "disagree": 0}, "mean_difference": 0.04, "mean_absolute_difference_as_percent_of_the_mean_size": 7.1, "mean_absolute_difference_in_changes_between_members_as_percent_of_their_mean_size": 4.0}, "ωB97M-V against r²SCAN+rVV10": {"on_each_member's_sign": {"agree": 3, "disagree": 0}, "on_each_pair's_order": {"agree": 3, "disagree": 0}, "mean_difference": -0.0833, "mean_absolute_difference_as_percent_of_the_mean_size": 14.9, "mean_absolute_difference_in_changes_between_members_as_percent_of_their_mean_size": 5.6}, "RPBE against r²SCAN+rVV10": {"on_each_member's_sign": {"agree": 3, "disagree": 0}, "on_each_pair's_order": {"agree": 3, "disagree": 0}, "mean_difference": 0.177, "mean_absolute_difference_as_percent_of_the_mean_size": 31.5, "mean_absolute_difference_in_changes_between_members_as_percent_of_their_mean_size": 8.9}}}]}